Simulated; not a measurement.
{"formula": "CrVO3", "space_group": "R3c", "property": "refractive index and optical absorption", "method": {"name": "r²SCAN+U by independent particles, moved to HSE06's gap, without excitons, local fields, phonons or spin–orbit coupling", "program": "dft", "known_error": "We have no test on magnets, and in our tests on 54 other crystals with direct gaps over 1.2 eV, it missed the refractive index measured below the gap by 3% on average."}, "notes": ["In a magnet one shift for all transitions is crude, and those within an ion's own shell, which colour many such crystals, are missing.", "The onsets share the error of HSE06's gap. In our tests on 44 magnetic insulators of 3d metals, HSE06 missed the measured gap, mostly an edge of absorption, by 0.7 eV on average, and was usually too wide.", "Coordinates of k are in the reciprocal axes of the conventional cell.", "The remaining notes are on the crystal's structure and ground state.", "In our tests on oxides, the gap in r²SCAN with a U missed measured ones by 0.5 eV on average, and was about as often too wide as too narrow.", "r²SCAN+U can choose the wrong magnetic order, or give one to a crystal that really has none."], "caution": "The crystal's structure or ground state is in some doubt; see the notes after the results.", "structure": {"cell": {"a": 4.991, "c": 13.795}, "sites": [["Cr", "6a", 0, 0, 0], ["V", "6a", 0, 0, 0.1975], ["O", "18b", 0.0052, 0.3093, 0.0968]], "relaxed_in": "r²SCAN+U (U = 1 eV on Cr and 1 eV on V)", "starting_structure": "a calculated one from the Materials Project"}, "values": {"refractive_index_at_long_wavelengths": 2.31, "electronic_permittivity": 5.32, "refractive_index_at_589_nm": 2.41, "refractive_index_at_589_nm_by_polarisation": {"across c": 2.41, "along c": 2.42}, "birefringence_at_long_wavelengths": 0.005, "birefringence_at_589_nm": 0.011, "abbe_number": 15, "onset_of_direct_absorption_at_1_per_μm_eV": 3.06, "onset_above_band_gap_eV": 0.02, "onset_of_direct_absorption_at_10_per_μm_eV": 3.9, "direct_absorption_at_589_nm_per_μm": 0, "efficiency_of_an_ideal_solar_cell_0.5_μm_thick_by_direct_absorption_percent": 3.0}, "ground_state": {"method": "r²SCAN+U", "program": "dft", "energy_above_hull_meV_per_atom": 8, "magnetic_order": "antiferromagnetic", "kind_of_order_is_decided_in_this_method": false}, "notes_on_the_results": {"notes": ["Every transition is moved up by 1.50 eV, which makes the least direct gap 3.06 eV, as in HSE06. The band gap in HSE06 is 3.03 eV, and without phonons nothing is absorbed between the two.", "The transition across r²SCAN+U's least direct gap, at a point near k = (0.32, 0.26, 0.8), is weak: its Kane energy 2|p|²/m is 0.02 eV, as a mean over polarisations (0.01 across c and 0.02 along c). No transition at that point up to 3.0 eV higher has a mean Kane energy of 1 eV.", "Up to 10 eV, the mean ε₂, smoothed, has 5 peaks, of which the lowest in energy and the most prominent are 1.0 at 3.3 eV, 5.6 at 4.3 eV, 3.3 at 5.4 eV and 7.0 at 7.8 eV.", "Sunlight (AM1.5G) offers 1.7 mA/cm² above the band gap of 3.03 eV, of which a film 500 nm thick on a mirror, with no reflection at its front, absorbs 1.2. With only the radiative loss of a perfect absorber with that gap, a film's efficiency would be 3.0%.", "The remaining notes are on the crystal's structure and ground state.", "The magnetic order is undecided, since the runs disagree on how the lowest states rank.", "In rougher runs, whose k-points may differ, another magnetic order has nearly the lowest one's energy, and a gap in r²SCAN+U that is about 0.7 eV narrower."]}, "run_times": {"this_property": ["HSE06 single point with band energies (10 atoms, 108 k-points, bands at 8 k-points, spin-polarised): 32 s on 16 vCPUs (AMD EPYC).", "r²SCAN+U single point with independent-particle optics, 2 runs (10 atoms, 432 k-points, spin-polarised): 35 s (1 k-point for the optics, 34 empty bands) and 2.1 min (45 empty bands) on 16 vCPUs (AMD EPYC).", "Together these used 51 vCPU-minutes."]}}